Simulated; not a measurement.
{"formula": "C5H9Br4FeN2", "space_group": "P2_1", "property": "magnetic ordering temperature, exchange couplings and magnons", "method": {"name": "r²SCAN+rVV10 fit to collinear orders' energies, with a classical Monte Carlo", "program": "The DFT code and UppASD 6.0.2", "known_error": "On insulators in our tests, it came within a quarter of the measured ordering temperature for 8 of 17, and was mostly too high."}, "notes": ["The couplings are from the energies of collinear orders, with the relaxed crystal held. 17 runs were made, in cells of up to 84 atoms. The k-meshes have 8 to 16 points.", "The model leaves out anisotropy, which can hold a collinear order against a small gain.", "The Curie–Weiss temperature is much rougher than an ordering temperature, and can have the wrong sign where couplings compete.", "A coupling's neighbours are the number of such pairs that an atom of its first site has, on average.", "With the same couplings, quantum spins S would have mean-field and Curie–Weiss temperatures (S + 1)/S times as large as these classical ones.", "For Cr, Mn, Fe and Ni, r²SCAN's couplings are about 1.2 to 2.2 times too strong (judging by Alaei et al., arXiv:2504.15764). Classical spins order too low, which partly hides that in the temperature.", "The remaining notes are on the crystal's structure and ground state.", "Without a U, the gap in r²SCAN+rVV10 of a compound with moments on an open d shell can be several times too narrow.", "r²SCAN+rVV10 can choose the wrong magnetic order, or give one to a crystal that really has none."], "caution": "Some of these results are doubtful; see the notes after them.", "structure": {"cell": {"a": 6.685, "b": 14.053, "c": 6.478, "beta": 90.02}, "sites": [["N", "2a", 0.1226, 0, 0.4085], ["N", "2a", 0.0865, 0.6, 0.4586], ["H", "2a", 0.0289, 0.4751, 0.8778], ["H", "2a", 0.1735, 0.7381, 0.3857], ["H", "2a", 0.1766, 0.059, 0.7101], ["H", "2a", 0.0958, 0.6675, 0.1728], ["H", "2a", 0.3233, 0.8979, 0.5169], ["H", "2a", 0.2743, 0.8955, 0.2459], ["H", "2a", 0.2958, 0.6058, 0.7101], ["H", "2a", 0.3332, 0.6465, 0.2886], ["H", "2a", 0.4294, 0.9854, 0.3509], ["Fe", "2a", 0.2396, 0.3068, 0.2306], ["C", "2a", 0.0276, 0.5128, 0.7332], ["C", "2a", 0.0844, 0.0535, 0.574], ["C", "2a", 0.1594, 0.5757, 0.6499], ["C", "2a", 0.1788, 0.6673, 0.3171], ["C", "2a", 0.2992, 0.9408, 0.3795], ["Br", "2a", 0.1021, 0.8186, 0.8505], ["Br", "2a", 0.2788, 0.2943, 0.5873], ["Br", "2a", 0.3992, 0.4463, 0.1186], ["Br", "2a", 0.369, 0.168, 0.0786]], "relaxed_in": "r²SCAN+rVV10", "starting_structure": "one from the Crystallography Open Database, whose cell is measured, but whose atoms' places may be assumed or poorly refined"}, "values": {"neel_temperature_K": null, "mean_field_temperature_K": null, "curie_weiss_temperature_K": -30, "model_keeps_the_order": false, "magnon_bandwidth_meV": null, "mean_spins_with_what_they_induce_μB": {"Fe": 5.0}, "chief_couplings": [{"pair": "Fe–Fe", "distance_Å": 6.48, "neighbours": 2, "spins": "parallel", "J_meV": 0.22}, {"pair": "Fe–Fe", "distance_Å": 6.68, "neighbours": 2, "spins": "parallel", "J_meV": -0.3}, {"pair": "Fe–Fe", "distance_Å": 8.39, "neighbours": 2, "spins": "opposed", "J_meV": -3.8}, {"pair": "Fe–Fe", "distance_Å": 8.47, "neighbours": 2, "spins": "opposed", "J_meV": -0.01}, {"pair": "Fe–Fe", "distance_Å": 8.58, "neighbours": 2, "spins": "opposed", "J_meV": -0.01}, {"pair": "Fe–Fe", "distance_Å": 9.31, "neighbours": 2, "spins": "parallel", "J_meV": -0.01}]}, "ground_state": {"method": "r²SCAN+rVV10", "program": "dft", "energy_above_hull_meV_per_atom": 167, "magnetic_order": "antiferromagnetic"}, "notes_on_the_results": {"notes": ["These values belong to the calculated collinear order, which may well not be the real one, and another order would have others. With no atom moved, an order that alternates from cell to cell lies 0.6 meV per Fe lower than the order that the search found.", "They are fitted to E = −Σ J e·e over pairs of unit vectors, so a positive J favours parallel spins. There are 7 couplings, out to 9.3 Å, which take in those of longer bonds. Of the couplings, 1 is too small to tell from none, and taken as none. The fit has no separate term for one bond within that reach, at 9.31 Å, so its coupling is either missing or taken in by others. The fit misses the energies by 0.00 meV per spin, where those energies span 8.6 meV per spin. One of the orders lies 0.59 meV per spin below the calculated order.", "All of one atom's couplings add up to: Fe +7.46 meV. In such a sum each counts as positive where it favours this order. In the model, parallel spins lie 7.6 meV per spin above this order, with the structure held.", "Cooled in UppASD, the model ends in another collinear order, 0.59 meV per spin below this order. That gain is 13.6% of the cooled state's energy. In that state the Fe–Fe pairs at 6.68 Å that are parallel in this order have a mean cosine of −1.00, and the Fe–Fe pairs at 8.47 Å that are opposed in this order have a mean cosine of +1.00.", "In a classical Monte Carlo (UppASD) the cooled state orders at 14 K, against 33 K in mean field. Since that state isn't the collinear order that was calculated, neither of its temperatures is given as a value. The order's stiffness depends on distant couplings, which stand in for all longer ones, so the Monte Carlo's figure is rough.", "The remaining notes are on the crystal's structure and ground state.", "The crystal's relaxation moved far from the starting structure.", "Its volume ends 7% smaller than in the measured structure from which it began. The calculation leaves out thermal and zero-point expansion."]}, "run_times": {"this_property": ["r²SCAN+rVV10 single point, 17 runs (spin-polarised): from 12 s (84 atoms, 8 k-points) to 56 s (84 atoms, 12 k-points) on 16 vCPUs, summing to 8.6 min.", "UppASD, classical Heisenberg Monte Carlo temperature scan with the model's ground state (2 spins and 12 couplings per cell, supercells of some thousands of spins): 31 s on 16 vCPUs (AMD EPYC).", "Together these used 2.4 vCPU-hours."]}}